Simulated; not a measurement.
{"formula": "V4Cr3Fe2", "space_group": "P-3m1", "property": "altermagnetism and spin splitting", "method": {"name": "r²SCAN", "program": "dft", "known_error": "Its classing of a given order agreed with a second analysis for all 137 antiferromagnets in our tests, so it is as sure as the calculated order and structure."}, "notes": ["The remaining notes are on the crystal's structure and ground state.", "r²SCAN puts the magnetic metals Cr, Fe and Co too low in energy beside many of their compounds, so one that has been made can seem unstable, most of all where that element is among its competing phases.", "r²SCAN can give a metal moments that are too large, or that the real one lacks, and can choose the wrong order."], "structure": {"cell": {"a": 4.156, "c": 7.664}, "sites": [["V", "2c", 0, 0, 0.3315], ["V", "2d", "1/3", "2/3", 0.1089], ["Cr", "1a", 0, 0, 0], ["Cr", "2d", "1/3", "2/3", 0.4417], ["Fe", "2d", "1/3", "2/3", 0.779]], "relaxed_in": "r²SCAN", "starting_structure": "a calculated one from the Alexandria database"}, "values": {"is_altermagnet": false, "largest_spin_moment_within_a_sphere_μB": 2.28}, "ground_state": {"method": "r²SCAN", "program": "dft", "energy_above_hull_meV_per_atom": 46, "magnetic_order": "antiferromagnetic"}, "notes_on_the_results": {"notes": ["In the calculated order, spins are opposed in all of the Fe–V2 pairs at 2.53 Å and in all of the Cr1–V1 pairs at 2.54 Å. An element's sites are numbered as they come in the structure. The real crystal's pattern can be another.", "It isn't an altermagnet, since a translation takes one spin's atoms to the other's, which makes the two spins' bands the same at every k-point. None of the orders that were searched is one."]}}